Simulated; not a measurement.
{"material": "MoSi₂ on CdZnTe₂(110)", "family": "semiconductors under one contact", "design": {"semiconductor": "CdZnTe2", "face": "(110)", "contact": "MoSi2"}, "name": "MoSi₂ on CdZnTe₂(110)", "semiconductor": "CdZnTe2", "semiconductor_face": "(110)", "contact": "MoSi2", "contact_structure": "MoSi₂ type", "contact_space_group": "I4/mmm", "spin": "none, so any magnetic order is left out", "terminating_element": null, "segregated_element": null, "method": "Periodic cells of alternating semiconductor and contact, each with two interfaces and its own orientation of the contact, which takes the strain. The learned potential PET-MAD chose each cell's endings and arrangement. Our DFT code then relaxed all but the semiconductor's middle in r²SCAN (PAW, 480 eV). A barrier joins r²SCAN's Fermi level to the bulk's HSE06 band edges through the electrostatic potential in that middle, with spin–orbit coupling in the valence edge. It and the interface energy are means of the cell's two interfaces. The interface energy is against the bulk semiconductor and the strained contact, whose strain energy is the learned potential's, at the chemical potentials given, which are in the middle of any range that is left free, and against the pure element for any added atoms. That with no reservoir has each cell at the potentials that favour it least, of those that the two crystals allow with the difference between the two mixed elements held as given. A relaxation has settled once its forces are under 0.12 eV/Å and the next step promises under 0.03 eV, or once they are under 0.35 eV/Å and two steps have gained under 0.03 eV.", "check_against_measurements": {"summary": "The calculated electron barriers were compared with 84 published values, for cleanly laid metals and a few silicides on 16 semiconductors, and their difference between two semiconductors under one contact was 0.42 eV off (root mean square), or 0.38 eV without two partly finished cases. Diamond, SiC, GaN and ZnO were then set aside, as their barriers had been 0.6 to 1.2 eV off in separate checks of changing the contact, and on the other eleven it was 0.30 eV off, against 0.58 eV for predicting none, with barriers that were 0.16 eV too low on average, and nearly 0.4 eV on ZnS, ZnTe and CdTe. The difference between two contacts on one III–V crystal was worse than predicting none, and so was that between two nitrides or other such compounds on Si or Ge. On Ge, counting a later comparison, six of the seven contacts that were calculated under 0.35 eV measure 0.49 to 0.60. The ordered alloys, InAs, GaSb, AlSb, AlP, BP, BAs, BeTe, CdSe, the polar faces of CdS, compound contacts on any of these but Si and Ge, hole barriers, interface energies and the effect of changing the face are unchecked.", "properties": {"electron barrier": {"bar": "missed, with an error in a change of 0.42 eV, against a bar of 0.40 and 1.50 for predicting no change, once two partly finished cases are counted", "least_change_taken_as_resolved": "0.45 eV"}}, "failed": {"a barrier's change between two contacts on one III–V crystal": "an error in a change of 0.22 eV, against a bar of 0.40 and 0.17 for predicting no change", "a barrier's change between two nitrides or other such compounds on Si or Ge": "an error in a change of 0.36 eV, against a bar of 0.40 and 0.26 for predicting no change"}}, "notes": ["every interface is clean and at 0 K; the search lets the outer 3 to 4 Å of each crystal mix, which for a reactive metal can take up most or all of the contact, as that may be only 11 Å thick", "the search is short and can miss the lowest arrangement, and the barriers have no image lowering or band bending", "the k-mesh is shifted to leave out the zone's centre, so states at a band's very edge aren't sampled; a negative barrier means that the Fermi level lies in the band, and its size is rough", "VASP supplied the band edges' small steps from the k-mesh to the true extrema, and the spin–orbit shift", "the two mixed elements' chemical potentials differ as the energies of formation of CdTe and ZnTe do, or as nearly as the contact allows", "CdZnTe₂ is an ordered crystal, which stands for the alloy with equal parts", "a parent compound's calculated gap is 0.2 to 0.4 eV too narrow, so this crystal's is probably narrower than the real alloy's"], "caution": "Some of these results are doubtful; see the notes after them.", "electron_barrier_eV": 0.81, "hole_barrier_eV": 0.67, "hse06_band_gap_eV": 1.48, "interface_energy_J_per_m2": 1.89, "interface_energy_with_no_reservoir_J_per_m2": 2.06, "values_are": "means over the cells", "cells_without_a_result": 0, "barrier_standard_error_eV": 0.13, "barrier_standard_error_is": "from the difference between a cell's two interfaces", "chemical_potentials_against_the_elements_eV": {"Cd": -0.56, "Zn": -0.56, "Te": -0.56, "Mo": -0.71, "Si": -0.35}, "cells": [{"contact_face": "(001)", "contact_strains_percent": [4.7, -0.4], "area_angstrom2": 85.5, "formula": "Cd21Mo32Si64Te39Zn18", "electron_barrier_eV": 0.69, "hole_barrier_eV": 0.79, "interface_energy_J_per_m2": 2.22, "k_mesh": [4, 2, 1], "largest_force_eV_per_angstrom": 0.114, "relaxation_settled": true, "thickest_mixed_layer_angstrom": 0.0, "contact_atoms": 96, "contact_atoms_over_3.6_angstrom_from_the_semiconductors": 76, "structure_from_the_learned_potential": {"lattice_angstrom": [[0.0, 6.376, 0.0], [-13.403, 0.0, 0.0], [4.989, 1.594, 45.547]], "species": ["Si", "Si", "Si", "Si", "Si", "Si", "Si", "Si", "Mo", "Mo", "Mo", "Mo", "Mo", "Mo", "Mo", "Mo", "Si", "Si", "Si", "Si", "Si", "Si", "Si", "Si", "Cd", "Cd", "Cd", "Te", "Te", "Te", "Te", "Te", "Te", "Zn", "Zn", "Zn", "Cd", "Cd", "Cd", "Te", "Te", "Te", "Zn", "Te", "Zn", "Te", "Zn", "Te", "Te", "Cd", "Te", "Cd", "Te", "Cd", "Zn", "Te", "Zn", "Te", "Zn", "Te", "Te", "Cd", "Te", "Cd", "Te", "Cd", "Zn", "Te", "Zn", "Te", "Zn", "Te", "Te", "Cd", "Te", "Cd", "Te", "Cd", "Zn", "Te", "Zn", "Te", "Zn", "Te", "Te", "Cd", "Te", "Cd", "Te", "Cd", "Zn", "Zn", "Zn", "Te", "Te", "Te", "Te", "Te", "Te", "Cd", "Cd", "Cd", "Si", "Si", "Si", "Si", "Si", "Si", "Si", "Si", "Mo", "Mo", "Mo", "Mo", "Mo", "Mo", "Mo", "Mo", "Si", "Si", "Si", "Si", "Si", "Si", "Si", "Si", "Si", "Si", "Si", "Si", "Si", "Si", "Si", "Si", "Mo", "Mo", "Mo", "Mo", "Mo", "Mo", "Mo", "Mo", "Si", "Si", "Si", "Si", "Si", "Si", "Si", "Si", "Si", "Si", "Si", "Si", "Si", "Si", "Si", "Si", "Mo", "Mo", "Mo", "Mo", "Mo", "Mo", "Mo", "Mo", "Si", "Si", "Si", "Si", "Si", "Si", "Si", "Si"], "cartesian_positions_angstrom": [[-11.162, 5.17, -19.425], [-11.162, 1.991, -19.401], [-1.115, 5.161, -19.378], [-7.807, 5.161, -19.383], [-1.107, 1.982, -19.37], [-7.814, 1.981, -19.378], [-4.462, 1.975, -19.348], [-4.462, 5.148, -19.348], [-12.829, 0.396, -18.157], [-9.496, 0.396, -18.16], [-9.498, 3.584, -18.151], [-12.83, 3.586, -18.147], [-6.152, 0.36, -18.086], [-2.776, 0.361, -18.082], [-2.772, 3.571, -18.047], [-6.154, 3.57, -18.05], [-11.159, 5.231, -16.985], [-7.877, 1.932, -16.877], [-1.042, 1.932, -16.871], [-4.461, 1.938, -16.863], [-11.159, 1.934, -16.871], [-7.899, 5.205, -16.862], [-1.024, 5.209, -16.858], [-4.462, 5.207, -16.836], [-6.557, 2.892, -14.766], [-2.367, 2.896, -14.765], [-11.161, 3.16, -14.558], [-0.161, 4.748, -14.319], [-8.762, 4.746, -14.319], [-4.465, 4.762, -14.224], [-11.167, 1.42, -12.323], [-6.666, 1.467, -12.315], [-2.264, 1.468, -12.315], [-8.881, 0.02, -12.238], [-0.047, 0.019, -12.237], [-4.462, 0.041, -12.101], [-11.165, 3.156, -10.088], [-6.716, 3.192, -10.069], [-2.211, 3.191, -10.068], [-13.387, 4.909, -10.031], [-8.947, 4.91, -10.032], [-4.464, 4.885, -9.968], [-8.94, 0.001, -7.802], [-11.17, 1.469, -7.827], [-4.468, 0.022, -7.781], [-6.71, 1.469, -7.831], [-13.398, 0.001, -7.802], [-2.227, 1.468, -7.83], [-8.936, 4.912, -5.585], [-11.169, 3.188, -5.585], [-4.468, 4.912, -5.585], [-6.702, 3.188, -5.585], [-13.403, 4.912, -5.585], [-2.234, 3.188, -5.585], [-8.936, 0.0, -3.351], [-11.169, 1.464, -3.351], [-4.468, 0.0, -3.351], [-6.702, 1.464, -3.351], [-13.403, 0.0, -3.351], [-2.234, 1.464, -3.351], [-8.936, 4.912, -1.117], [-11.169, 3.188, -1.117], [-4.468, 4.912, -1.117], [-6.702, 3.188, -1.117], [-13.403, 4.912, -1.117], [-2.234, 3.188, -1.117], [-8.936, 0.0, 1.117], [-11.169, 1.464, 1.117], [-4.468, 0.0, 1.117], [-6.702, 1.464, 1.117], [-13.403, 0.0, 1.117], [-2.234, 1.464, 1.117], [-8.936, 4.912, 3.351], [-11.169, 3.188, 3.351], [-4.468, 4.912, 3.351], [-6.702, 3.188, 3.351], [-13.403, 4.912, 3.351], [-2.234, 3.188, 3.351], [-8.936, 0.0, 5.585], [-11.169, 1.464, 5.585], [-4.468, 0.0, 5.585], [-6.702, 1.464, 5.585], [-13.403, 0.0, 5.585], [-2.234, 1.464, 5.585], [-8.95, 4.904, 7.804], [-11.166, 3.145, 7.854], [-4.47, 4.866, 7.755], [-6.725, 3.175, 7.833], [-13.388, 4.902, 7.803], [-2.21, 3.178, 7.828], [-4.473, 0.032, 9.884], [-0.052, 0.019, 10.005], [-8.888, 0.015, 10.012], [-11.172, 1.42, 10.1], [-2.271, 1.461, 10.076], [-6.674, 1.462, 10.087], [-4.468, 4.747, 11.995], [-8.768, 4.732, 12.084], [-0.169, 4.76, 12.094], [-11.177, 3.166, 12.335], [-2.361, 2.893, 12.52], [-6.56, 2.882, 12.545], [-4.494, 5.201, 14.606], [-7.931, 5.199, 14.626], [-11.201, 1.931, 14.641], [-1.056, 5.201, 14.632], [-1.078, 1.933, 14.646], [-7.911, 1.933, 14.65], [-4.489, 1.938, 14.64], [-11.201, 5.224, 14.753], [-6.184, 3.566, 15.814], [-2.804, 3.567, 15.82], [-6.181, 0.358, 15.85], [-2.806, 0.359, 15.855], [-9.531, 3.58, 15.915], [-12.865, 3.581, 15.921], [-9.529, 0.392, 15.923], [-12.864, 0.394, 15.93], [-4.493, 5.148, 17.119], [-4.492, 1.973, 17.122], [-1.141, 1.979, 17.148], [-7.848, 1.978, 17.144], [-7.84, 5.159, 17.146], [-1.148, 5.16, 17.154], [-11.196, 1.988, 17.171], [-11.196, 5.168, 17.195], [-9.517, 3.574, 18.451], [-6.168, 3.572, 18.408], [-2.821, 3.572, 18.412], [-12.879, 3.574, 18.456], [-9.52, 0.387, 18.456], [-6.17, 0.375, 18.414], [-2.819, 0.376, 18.419], [-12.875, 0.388, 18.462], [-11.199, 1.981, 19.749], [-7.842, 1.979, 19.719], [-4.494, 1.976, 19.699], [-1.15, 1.978, 19.729], [-11.199, 5.167, 19.745], [-7.843, 5.164, 19.718], [-4.494, 5.162, 19.7], [-1.148, 5.164, 19.728], [-9.521, 3.573, 21.006], [-6.168, 3.572, 20.982], [-2.821, 3.572, 20.989], [-12.876, 3.572, 21.013], [-9.521, 0.386, 21.006], [-6.168, 0.385, 20.981], [-2.821, 0.384, 20.989], [-12.876, 0.386, 21.013], [-11.202, 1.98, 22.335], [-7.848, 1.981, 22.311], [-4.494, 1.98, 22.304], [-1.146, 1.979, 22.328], [-11.202, 5.166, 22.338], [-7.849, 5.167, 22.312], [-4.493, 5.166, 22.304], [-1.145, 5.165, 22.33], [-12.877, 0.38, 23.617], [-9.528, 0.383, 23.598], [-6.171, 0.386, 23.571], [-2.819, 0.383, 23.589], [-12.877, 3.572, 23.618], [-9.529, 3.574, 23.598], [-6.171, 3.576, 23.567], [-2.818, 3.574, 23.588], [-11.2, 1.972, 24.902], [-7.85, 1.984, 24.86], [-4.495, 1.983, 24.855], [-1.147, 1.972, 24.898], [-11.202, 5.168, 24.911], [-7.854, 5.171, 24.866], [-4.492, 5.17, 24.861], [-1.146, 5.168, 24.906]]}, "structure_relaxed_in_r2scan": {"lattice_angstrom": [[0.0, 6.376, 0.0], [-13.403, 0.0, 0.0], [4.99, 1.591, 45.598]], "species": ["Si", "Si", "Si", "Si", "Si", "Si", "Si", "Si", "Mo", "Mo", "Mo", "Mo", "Mo", "Mo", "Mo", "Mo", "Si", "Si", "Si", "Si", "Si", "Si", "Si", "Si", "Cd", "Cd", "Cd", "Te", "Te", "Te", "Te", "Te", "Te", "Zn", "Zn", "Zn", "Cd", "Cd", "Cd", "Te", "Te", "Te", "Zn", "Te", "Zn", "Te", "Zn", "Te", "Te", "Cd", "Te", "Cd", "Te", "Cd", "Zn", "Te", "Zn", "Te", "Zn", "Te", "Te", "Cd", "Te", "Cd", "Te", "Cd", "Zn", "Te", "Zn", "Te", "Zn", "Te", "Te", "Cd", "Te", "Cd", "Te", "Cd", "Zn", "Te", "Zn", "Te", "Zn", "Te", "Te", "Cd", "Te", "Cd", "Te", "Cd", "Zn", "Zn", "Zn", "Te", "Te", "Te", "Te", "Te", "Te", "Cd", "Cd", "Cd", "Si", "Si", "Si", "Si", "Si", "Si", "Si", "Si", "Mo", "Mo", "Mo", "Mo", "Mo", "Mo", "Mo", "Mo", "Si", "Si", "Si", "Si", "Si", "Si", "Si", "Si", "Si", "Si", "Si", "Si", "Si", "Si", "Si", "Si", "Mo", "Mo", "Mo", "Mo", "Mo", "Mo", "Mo", "Mo", "Si", "Si", "Si", "Si", "Si", "Si", "Si", "Si", "Si", "Si", "Si", "Si", "Si", "Si", "Si", "Si", "Mo", "Mo", "Mo", "Mo", "Mo", "Mo", "Mo", "Mo", "Si", "Si", "Si", "Si", "Si", "Si", "Si", "Si"], "cartesian_positions_angstrom": [[-11.162, 5.182, -19.451], [-11.162, 1.992, -19.41], [-1.123, 5.149, -19.409], [-7.799, 5.149, -19.412], [-1.108, 1.993, -19.38], [-7.812, 1.993, -19.383], [-4.462, 1.963, -19.339], [-4.462, 5.135, -19.389], [-12.836, 0.415, -18.169], [-9.487, 0.416, -18.172], [-9.494, 3.592, -18.152], [-12.829, 3.592, -18.15], [-6.156, 0.34, -18.126], [-2.767, 0.34, -18.123], [-2.77, 3.572, -18.046], [-6.153, 3.572, -18.049], [-11.159, 5.258, -17.018], [-7.843, 1.918, -16.878], [-1.078, 1.918, -16.878], [-4.462, 1.894, -16.859], [-11.162, 1.878, -16.871], [-7.918, 5.22, -16.894], [-1.006, 5.221, -16.892], [-4.462, 5.199, -16.871], [-6.597, 2.866, -14.756], [-2.335, 2.869, -14.76], [-11.164, 3.129, -14.582], [-0.136, 4.785, -14.308], [-8.791, 4.787, -14.308], [-4.466, 4.765, -14.246], [-11.166, 1.424, -12.3], [-6.665, 1.465, -12.294], [-2.264, 1.466, -12.298], [-8.885, 0.032, -12.216], [-0.043, 0.032, -12.217], [-4.464, 0.034, -12.126], [-11.167, 3.163, -10.086], [-6.714, 3.202, -10.07], [-2.216, 3.201, -10.071], [-13.389, 4.908, -10.019], [-8.945, 4.908, -10.018], [-4.465, 4.89, -9.974], [-8.938, 0.004, -7.802], [-11.169, 1.47, -7.819], [-4.467, 0.023, -7.786], [-6.707, 1.472, -7.828], [-13.399, 0.004, -7.802], [-2.227, 1.472, -7.828], [-8.936, 4.912, -5.585], [-11.169, 3.188, -5.585], [-4.468, 4.912, -5.585], [-6.702, 3.188, -5.585], [-13.403, 4.912, -5.585], [-2.234, 3.188, -5.585], [-8.936, 0.0, -3.351], [-11.169, 1.464, -3.351], [-4.468, 0.0, -3.351], [-6.702, 1.464, -3.351], [-13.403, 0.0, -3.351], [-2.234, 1.464, -3.351], [-8.936, 4.912, -1.117], [-11.169, 3.188, -1.117], [-4.468, 4.912, -1.117], [-6.702, 3.188, -1.117], [-13.403, 4.912, -1.117], [-2.234, 3.188, -1.117], [-8.936, 0.0, 1.117], [-11.169, 1.464, 1.117], [-4.468, 0.0, 1.117], [-6.702, 1.464, 1.117], [-13.403, 0.0, 1.117], [-2.234, 1.464, 1.117], [-8.936, 4.912, 3.351], [-11.169, 3.188, 3.351], [-4.468, 4.912, 3.351], [-6.702, 3.188, 3.351], [-13.403, 4.912, 3.351], [-2.234, 3.188, 3.351], [-8.936, 0.0, 5.585], [-11.169, 1.464, 5.585], [-4.468, 0.0, 5.585], [-6.702, 1.464, 5.585], [-13.403, 0.0, 5.585], [-2.234, 1.464, 5.585], [-8.945, 4.901, 7.792], [-11.166, 3.154, 7.848], [-4.471, 4.873, 7.756], [-6.723, 3.184, 7.831], [-13.39, 4.898, 7.786], [-2.215, 3.191, 7.823], [-4.472, 0.029, 9.898], [-0.046, 0.031, 9.974], [-8.891, 0.032, 9.986], [-11.17, 1.423, 10.068], [-2.268, 1.457, 10.046], [-6.67, 1.461, 10.068], [-4.459, 4.757, 12.006], [-8.788, 4.772, 12.062], [-0.136, 4.798, 12.069], [-11.172, 3.139, 12.344], [-2.315, 2.868, 12.496], [-6.586, 2.859, 12.533], [-4.493, 5.196, 14.627], [-7.949, 5.217, 14.643], [-11.205, 1.874, 14.626], [-1.037, 5.218, 14.652], [-1.115, 1.914, 14.63], [-7.881, 1.914, 14.633], [-4.491, 1.892, 14.619], [-11.209, 5.252, 14.772], [-6.188, 3.568, 15.796], [-2.807, 3.57, 15.806], [-6.189, 0.337, 15.874], [-2.8, 0.338, 15.879], [-9.534, 3.588, 15.898], [-12.869, 3.588, 15.908], [-9.526, 0.409, 15.92], [-12.875, 0.414, 15.928], [-4.496, 5.133, 17.143], [-4.494, 1.96, 17.095], [-1.146, 1.99, 17.136], [-7.851, 1.989, 17.131], [-7.836, 5.145, 17.16], [-1.158, 5.147, 17.167], [-11.2, 1.989, 17.163], [-11.2, 5.178, 17.203], [-9.518, 3.574, 18.456], [-6.168, 3.563, 18.423], [-2.825, 3.563, 18.428], [-12.882, 3.573, 18.462], [-9.517, 0.391, 18.467], [-6.168, 0.378, 18.427], [-2.824, 0.379, 18.432], [-12.882, 0.391, 18.472], [-11.2, 1.984, 19.744], [-7.839, 1.978, 19.726], [-4.496, 1.977, 19.71], [-1.156, 1.978, 19.735], [-11.201, 5.165, 19.751], [-7.845, 5.163, 19.728], [-4.496, 5.16, 19.717], [-1.149, 5.162, 19.737], [-9.521, 3.572, 21.006], [-6.166, 3.572, 20.987], [-2.826, 3.571, 20.994], [-12.879, 3.57, 21.014], [-9.519, 0.384, 21.005], [-6.166, 0.38, 20.986], [-2.827, 0.38, 20.992], [-12.88, 0.384, 21.012], [-11.206, 1.976, 22.362], [-7.851, 1.979, 22.342], [-4.492, 1.978, 22.335], [-1.143, 1.975, 22.356], [-11.205, 5.166, 22.361], [-7.851, 5.166, 22.342], [-4.492, 5.165, 22.337], [-1.142, 5.165, 22.356], [-12.876, 0.378, 23.632], [-9.526, 0.381, 23.618], [-6.171, 0.384, 23.597], [-2.819, 0.381, 23.613], [-12.876, 3.571, 23.639], [-9.533, 3.572, 23.621], [-6.17, 3.577, 23.604], [-2.813, 3.571, 23.615], [-11.203, 1.974, 24.921], [-7.854, 1.986, 24.88], [-4.489, 1.986, 24.878], [-1.144, 1.974, 24.918], [-11.204, 5.157, 24.924], [-7.854, 5.168, 24.891], [-4.49, 5.168, 24.888], [-1.143, 5.157, 24.922]]}}, {"contact_face": "(112)", "contact_strains_percent": [4.8, -0.3], "area_angstrom2": 85.5, "formula": "Cd18Mo24Si48Te41Zn18", "electron_barrier_eV": 0.68, "hole_barrier_eV": 0.79, "interface_energy_J_per_m2": 1.82, "k_mesh": [4, 2, 1], "largest_force_eV_per_angstrom": 0.042, "relaxation_settled": true, "thickest_mixed_layer_angstrom": 0.0, "contact_atoms": 72, "contact_atoms_over_3.6_angstrom_from_the_semiconductors": 43, "structure_from_the_learned_potential": {"lattice_angstrom": [[0.0, 6.376, 0.0], [-13.403, 0.0, 0.0], [-4.492, 0.23, 41.377]], "species": ["Si", "Si", "Si", "Si", "Mo", "Mo", "Mo", "Mo", "Si", "Si", "Si", "Si", "Si", "Si", "Si", "Si", "Mo", "Mo", "Mo", "Mo", "Si", "Si", "Si", "Si", "Te", "Te", "Te", "Zn", "Te", "Te", "Te", "Te", "Cd", "Cd", "Cd", "Zn", "Te", "Zn", "Te", "Zn", "Te", "Te", "Cd", "Te", "Cd", "Te", "Cd", "Zn", "Te", "Zn", "Te", "Zn", "Te", "Te", "Cd", "Te", "Cd", "Te", "Cd", "Zn", "Te", "Zn", "Te", "Zn", "Te", "Te", "Cd", "Te", "Cd", "Te", "Cd", "Zn", "Te", "Zn", "Te", "Zn", "Te", "Te", "Cd", "Te", "Cd", "Te", "Cd", "Zn", "Te", "Te", "Zn", "Zn", "Te", "Cd", "Te", "Cd", "Te", "Te", "Cd", "Te", "Zn", "Zn", "Te", "Te", "Te", "Si", "Si", "Si", "Si", "Mo", "Mo", "Mo", "Mo", "Si", "Si", "Si", "Si", "Si", "Si", "Si", "Si", "Mo", "Mo", "Mo", "Mo", "Si", "Si", "Si", "Si", "Si", "Si", "Si", "Si", "Mo", "Mo", "Mo", "Mo", "Si", "Si", "Si", "Si", "Si", "Si", "Si", "Si", "Mo", "Mo", "Mo", "Mo", "Si", "Si", "Si", "Si"], "cartesian_positions_angstrom": [[-11.304, 4.742, -17.466], [-4.616, 4.733, -17.443], [-7.954, 1.533, -17.475], [-1.27, 1.547, -17.415], [-10.465, 2.347, -16.831], [-7.129, 5.521, -16.815], [-0.408, 5.547, -16.782], [-3.756, 2.328, -16.752], [-12.92, 3.169, -16.177], [-6.249, 3.127, -16.19], [-9.574, 6.34, -16.198], [-2.897, 6.343, -16.022], [-8.77, 3.94, -15.627], [-12.081, 0.772, -15.618], [-2.073, 3.995, -15.558], [-5.414, 0.729, -15.568], [-11.202, 4.776, -14.948], [-7.904, 1.545, -14.942], [-4.649, 4.706, -14.917], [-1.071, 1.593, -14.865], [-10.211, 2.536, -14.307], [-0.058, 5.736, -14.239], [-3.516, 2.675, -14.202], [-6.85, 5.729, -14.223], [-13.019, 3.313, -13.182], [-9.938, 0.222, -13.124], [-6.618, 3.248, -13.132], [-4.078, 5.585, -12.585], [-2.509, 1.372, -12.324], [-0.057, 5.145, -10.084], [-8.941, 4.999, -10.08], [-4.417, 4.905, -10.027], [-2.097, 3.257, -10.006], [-6.746, 3.36, -9.93], [-11.243, 3.605, -9.529], [-8.913, -0.044, -7.833], [-11.183, 1.432, -7.813], [-4.457, 0.031, -7.798], [-6.697, 1.464, -7.872], [-13.453, -0.011, -7.79], [-2.248, 1.494, -7.828], [-8.936, 4.912, -5.585], [-11.169, 3.188, -5.585], [-4.468, 4.912, -5.585], [-6.702, 3.188, -5.585], [-13.403, 4.912, -5.585], [-2.234, 3.188, -5.585], [-8.936, 0.0, -3.351], [-11.169, 1.464, -3.351], [-4.468, 0.0, -3.351], [-6.702, 1.464, -3.351], [-13.403, 0.0, -3.351], [-2.234, 1.464, -3.351], [-8.936, 4.912, -1.117], [-11.169, 3.188, -1.117], [-4.468, 4.912, -1.117], [-6.702, 3.188, -1.117], [-13.403, 4.912, -1.117], [-2.234, 3.188, -1.117], [-8.936, 0.0, 1.117], [-11.169, 1.464, 1.117], [-4.468, 0.0, 1.117], [-6.702, 1.464, 1.117], [-13.403, 0.0, 1.117], [-2.234, 1.464, 1.117], [-8.936, 4.912, 3.351], [-11.169, 3.188, 3.351], [-4.468, 4.912, 3.351], [-6.702, 3.188, 3.351], [-13.403, 4.912, 3.351], [-2.234, 3.188, 3.351], [-8.936, 0.0, 5.585], [-11.169, 1.464, 5.585], [-4.468, 0.0, 5.585], [-6.702, 1.464, 5.585], [-13.403, 0.0, 5.585], [-2.234, 1.464, 5.585], [-8.916, 4.901, 7.805], [-11.145, 3.177, 7.824], [-4.508, 4.908, 7.803], [-6.722, 3.126, 7.869], [-13.378, 4.906, 7.812], [-2.229, 3.246, 7.752], [-4.472, 0.131, 9.919], [-2.19, 1.461, 9.937], [-11.164, 1.402, 10.027], [-13.375, 6.338, 10.057], [-8.969, 6.25, 10.092], [-6.749, 1.481, 10.189], [-2.203, 3.327, 11.992], [-4.386, 5.06, 12.127], [-6.75, 3.505, 12.196], [-9.122, 4.895, 12.338], [-13.318, 4.87, 12.308], [-11.168, 2.99, 12.307], [-1.912, 1.641, 14.228], [-3.796, 6.203, 14.412], [-0.225, 5.878, 14.787], [-11.344, 1.365, 14.835], [-7.508, 0.333, 15.108], [-6.158, 3.52, 15.193], [-9.34, 4.847, 16.11], [-12.73, 3.227, 16.133], [-2.577, 4.922, 16.162], [-4.391, 1.731, 16.16], [-5.115, 5.768, 16.78], [-8.308, 2.604, 16.814], [-11.706, 5.632, 16.764], [-1.798, 2.633, 16.837], [-0.754, 0.251, 17.266], [-10.683, 3.327, 17.506], [-4.17, 3.581, 17.611], [-7.49, 0.267, 17.673], [-10.052, 0.939, 17.966], [-6.759, 4.165, 18.088], [-3.236, 0.936, 18.136], [-0.081, 4.276, 18.147], [-12.532, 1.796, 18.679], [-5.793, 1.798, 18.76], [-9.163, 4.997, 18.755], [-2.467, 4.995, 18.745], [-11.66, 5.799, 19.308], [-8.308, 2.58, 19.354], [-4.994, 5.806, 19.375], [-1.597, 2.578, 19.375], [-7.504, 0.187, 20.132], [-4.144, 3.383, 20.085], [-0.777, 0.188, 19.986], [-10.854, 3.37, 20.022], [-3.28, 0.986, 20.676], [-13.336, 4.182, 20.662], [-9.985, 0.989, 20.67], [-6.638, 4.179, 20.698], [-9.129, 4.977, 21.329], [-5.764, 1.798, 21.324], [-2.412, 4.996, 21.333], [-12.467, 1.792, 21.261], [-4.956, 5.768, 21.994], [-1.592, 2.572, 21.957], [-11.652, 5.769, 21.956], [-8.3, 2.57, 21.993], [-0.732, 0.197, 22.584], [-10.786, 3.373, 22.605], [-7.437, 0.195, 22.665], [-4.088, 3.39, 22.62], [-6.567, 4.183, 23.277], [-3.217, 1.006, 23.236], [-13.27, 4.19, 23.232], [-9.932, 0.996, 23.254]]}, "structure_relaxed_in_r2scan": {"lattice_angstrom": [[0.0, 6.376, 0.0], [-13.403, 0.0, 0.0], [-4.581, 0.307, 41.455]], "species": ["Si", "Si", "Si", "Si", "Mo", "Mo", "Mo", "Mo", "Si", "Si", "Si", "Si", "Si", "Si", "Si", "Si", "Mo", "Mo", "Mo", "Mo", "Si", "Si", "Si", "Si", "Te", "Te", "Te", "Zn", "Te", "Te", "Te", "Te", "Cd", "Cd", "Cd", "Zn", "Te", "Zn", "Te", "Zn", "Te", "Te", "Cd", "Te", "Cd", "Te", "Cd", "Zn", "Te", "Zn", "Te", "Zn", "Te", "Te", "Cd", "Te", "Cd", "Te", "Cd", "Zn", "Te", "Zn", "Te", "Zn", "Te", "Te", "Cd", "Te", "Cd", "Te", "Cd", "Zn", "Te", "Zn", "Te", "Zn", "Te", "Te", "Cd", "Te", "Cd", "Te", "Cd", "Zn", "Te", "Te", "Zn", "Zn", "Te", "Cd", "Te", "Cd", "Te", "Te", "Cd", "Te", "Zn", "Zn", "Te", "Te", "Te", "Si", "Si", "Si", "Si", "Mo", "Mo", "Mo", "Mo", "Si", "Si", "Si", "Si", "Si", "Si", "Si", "Si", "Mo", "Mo", "Mo", "Mo", "Si", "Si", "Si", "Si", "Si", "Si", "Si", "Si", "Mo", "Mo", "Mo", "Mo", "Si", "Si", "Si", "Si", "Si", "Si", "Si", "Si", "Mo", "Mo", "Mo", "Mo", "Si", "Si", "Si", "Si"], "cartesian_positions_angstrom": [[-11.294, 4.668, -17.519], [-4.6, 4.656, -17.505], [-7.942, 1.456, -17.528], [-1.265, 1.475, -17.479], [-10.459, 2.276, -16.892], [-7.106, 5.448, -16.863], [-0.401, 5.464, -16.851], [-3.743, 2.254, -16.812], [-12.923, 3.103, -16.19], [-6.257, 3.062, -16.21], [-9.586, 6.282, -16.208], [-2.887, 6.296, -16.034], [-8.787, 3.871, -15.664], [-12.108, 0.698, -15.65], [-2.08, 3.916, -15.658], [-5.426, 0.658, -15.631], [-11.239, 4.702, -15.023], [-7.939, 1.466, -15.016], [-4.659, 4.624, -14.986], [-1.124, 1.542, -14.938], [-10.253, 2.506, -14.399], [-0.152, 5.707, -14.338], [-3.465, 2.646, -14.268], [-6.862, 5.674, -14.302], [-13.132, 3.442, -13.223], [-9.981, 0.334, -13.136], [-6.652, 3.287, -13.182], [-4.092, 5.54, -12.667], [-2.518, 1.341, -12.369], [-0.034, 5.155, -10.065], [-8.946, 4.995, -10.083], [-4.416, 4.94, -10.056], [-2.111, 3.29, -10.052], [-6.724, 3.391, -9.913], [-11.239, 3.612, -9.48], [-8.904, -0.045, -7.841], [-11.173, 1.427, -7.8], [-4.436, 0.031, -7.808], [-6.685, 1.464, -7.877], [-13.464, 0.003, -7.78], [-2.242, 1.523, -7.85], [-8.936, 4.912, -5.585], [-11.169, 3.188, -5.585], [-4.468, 4.912, -5.585], [-6.702, 3.188, -5.585], [-13.403, 4.912, -5.585], [-2.234, 3.188, -5.585], [-8.936, 0.0, -3.351], [-11.169, 1.464, -3.351], [-4.468, 0.0, -3.351], [-6.702, 1.464, -3.351], [-13.403, 0.0, -3.351], [-2.234, 1.464, -3.351], [-8.936, 4.912, -1.117], [-11.169, 3.188, -1.117], [-4.468, 4.912, -1.117], [-6.702, 3.188, -1.117], [-13.403, 4.912, -1.117], [-2.234, 3.188, -1.117], [-8.936, 0.0, 1.117], [-11.169, 1.464, 1.117], [-4.468, 0.0, 1.117], [-6.702, 1.464, 1.117], [-13.403, 0.0, 1.117], [-2.234, 1.464, 1.117], [-8.936, 4.912, 3.351], [-11.169, 3.188, 3.351], [-4.468, 4.912, 3.351], [-6.702, 3.188, 3.351], [-13.403, 4.912, 3.351], [-2.234, 3.188, 3.351], [-8.936, 0.0, 5.585], [-11.169, 1.464, 5.585], [-4.468, 0.0, 5.585], [-6.702, 1.464, 5.585], [-13.403, 0.0, 5.585], [-2.234, 1.464, 5.585], [-8.901, 4.894, 7.796], [-11.132, 3.167, 7.845], [-4.488, 4.903, 7.795], [-6.707, 3.123, 7.879], [-13.352, 4.909, 7.808], [-2.205, 3.251, 7.76], [-4.418, 0.13, 9.914], [-2.143, 1.468, 9.934], [-11.117, 1.41, 10.062], [-13.332, 6.342, 10.06], [-8.937, 6.236, 10.088], [-6.705, 1.465, 10.182], [-2.153, 3.308, 12.031], [-4.33, 5.05, 12.113], [-6.679, 3.483, 12.187], [-9.04, 4.896, 12.332], [-13.268, 4.872, 12.297], [-11.112, 3.007, 12.361], [-1.839, 1.606, 14.23], [-3.796, 6.184, 14.42], [-0.184, 5.773, 14.831], [-11.09, 1.484, 15.023], [-7.548, 0.346, 15.129], [-6.162, 3.515, 15.208], [-9.347, 4.877, 16.172], [-12.774, 3.28, 16.181], [-2.508, 4.95, 16.206], [-4.308, 1.707, 16.18], [-5.073, 5.776, 16.801], [-8.395, 2.596, 16.806], [-11.694, 5.671, 16.811], [-1.81, 2.631, 16.867], [-0.804, 0.244, 17.242], [-10.746, 3.371, 17.56], [-4.177, 3.576, 17.623], [-7.491, 0.246, 17.666], [-10.08, 0.954, 18.02], [-6.764, 4.161, 18.068], [-3.237, 0.912, 18.154], [-0.138, 4.303, 18.182], [-12.555, 1.796, 18.719], [-5.848, 1.805, 18.758], [-9.175, 4.998, 18.766], [-2.508, 4.997, 18.784], [-11.7, 5.801, 19.339], [-8.361, 2.594, 19.368], [-5.024, 5.803, 19.386], [-1.634, 2.572, 19.392], [-7.542, 0.204, 20.141], [-4.177, 3.385, 20.106], [-0.812, 0.194, 20.026], [-10.902, 3.374, 20.054], [-3.336, 0.997, 20.708], [-13.385, 4.188, 20.697], [-10.03, 0.993, 20.691], [-6.685, 4.178, 20.702], [-9.177, 4.989, 21.346], [-5.815, 1.797, 21.321], [-2.462, 4.999, 21.358], [-12.52, 1.8, 21.28], [-5.021, 5.766, 22.007], [-1.658, 2.575, 21.982], [-11.711, 5.765, 21.987], [-8.37, 2.572, 22.012], [-0.797, 0.206, 22.618], [-10.853, 3.38, 22.63], [-7.499, 0.196, 22.67], [-4.153, 3.392, 22.642], [-6.651, 4.183, 23.276], [-3.295, 1.007, 23.273], [-13.344, 4.189, 23.261], [-10.0, 0.997, 23.275]]}}, {"contact_face": "(101)", "contact_strains_percent": [5.8, -0.4], "area_angstrom2": 57.0, "formula": "Cd12Mo20Si38Te26Zn12", "electron_barrier_eV": 1.06, "hole_barrier_eV": 0.41, "interface_energy_J_per_m2": 1.62, "rough_electron_barriers_at_the_semiconductors_upper_and_lower_faces_from_the_field_in_its_middle_eV": [1.45, 0.68], "k_mesh": [4, 4, 1], "largest_force_eV_per_angstrom": 0.112, "relaxation_settled": true, "thickest_mixed_layer_angstrom": 0.0, "contact_atoms": 58, "contact_atoms_over_3.6_angstrom_from_the_semiconductors": 40, "structure_from_the_learned_potential": {"lattice_angstrom": [[0.0, 6.376, 0.0], [-8.936, 0.0, 0.0], [-0.418, 2.913, 42.705]], "species": ["Si", "Si", "Si", "Si", "Si", "Si", "Si", "Si", "Mo", "Mo", "Mo", "Mo", "Si", "Si", "Te", "Zn", "Te", "Te", "Cd", "Te", "Cd", "Zn", "Te", "Zn", "Te", "Te", "Cd", "Te", "Cd", "Zn", "Te", "Zn", "Te", "Te", "Cd", "Te", "Cd", "Zn", "Te", "Zn", "Te", "Te", "Cd", "Te", "Cd", "Zn", "Te", "Zn", "Te", "Te", "Cd", "Te", "Cd", "Te", "Zn", "Zn", "Te", "Cd", "Te", "Te", "Cd", "Zn", "Te", "Te", "Si", "Si", "Si", "Si", "Mo", "Mo", "Mo", "Mo", "Si", "Si", "Si", "Si", "Si", "Si", "Si", "Si", "Mo", "Mo", "Mo", "Mo", "Si", "Si", "Si", "Si", "Si", "Si", "Si", "Si", "Mo", "Mo", "Mo", "Mo", "Si", "Si", "Si", "Si", "Si", "Si", "Si", "Si", "Mo", "Mo", "Mo", "Mo"], "cartesian_positions_angstrom": [[-2.048, 5.87, -16.16], [-6.518, 4.311, -16.152], [-2.042, 2.73, -16.142], [-6.491, 1.111, -16.083], [-3.985, 1.14, -15.185], [-4.044, 4.26, -15.153], [-8.49, 5.988, -15.148], [-8.474, 2.644, -15.148], [-1.52, 1.085, -14.305], [-5.924, 2.732, -14.27], [-1.379, 4.313, -14.266], [-5.82, 5.889, -14.254], [-7.703, 4.318, -13.538], [-3.27, 5.862, -13.457], [-2.98, 2.682, -12.655], [-0.428, 6.016, -12.283], [-6.95, 1.141, -12.289], [-4.488, 5.156, -10.148], [-6.517, 3.224, -10.084], [-8.932, 4.812, -9.957], [-2.408, 3.34, -9.818], [-4.495, -0.036, -7.812], [-6.692, 1.496, -7.842], [-8.899, 0.007, -7.805], [-2.239, 1.426, -7.818], [-4.468, 4.912, -5.585], [-6.702, 3.188, -5.585], [-8.936, 4.912, -5.585], [-2.234, 3.188, -5.585], [-4.468, 0.0, -3.351], [-6.702, 1.464, -3.351], [-8.936, 0.0, -3.351], [-2.234, 1.464, -3.351], [-4.468, 4.912, -1.117], [-6.702, 3.188, -1.117], [-8.936, 4.912, -1.117], [-2.234, 3.188, -1.117], [-4.468, 0.0, 1.117], [-6.702, 1.464, 1.117], [-8.936, 0.0, 1.117], [-2.234, 1.464, 1.117], [-4.468, 4.912, 3.351], [-6.702, 3.188, 3.351], [-8.936, 4.912, 3.351], [-2.234, 3.188, 3.351], [-4.468, 0.0, 5.585], [-6.702, 1.464, 5.585], [-8.936, 0.0, 5.585], [-2.234, 1.464, 5.585], [-4.52, 4.91, 7.794], [-6.712, 3.094, 7.904], [-8.886, 4.92, 7.82], [-2.225, 3.279, 7.755], [-2.236, 1.354, 9.839], [-4.636, 0.094, 9.965], [-8.805, 0.058, 10.045], [-6.721, 1.638, 10.279], [-2.139, 3.339, 11.685], [-4.339, 5.022, 12.206], [-0.154, 5.154, 12.426], [-6.555, 4.316, 13.911], [-2.367, 5.837, 13.965], [-6.606, 1.044, 14.085], [-2.351, 2.156, 14.354], [-4.67, 2.437, 15.318], [-8.316, 4.061, 15.97], [-8.338, 0.843, 16.014], [-3.861, 5.607, 15.99], [-5.74, 4.058, 16.834], [-1.228, 5.613, 16.838], [-1.13, 2.432, 16.85], [-5.736, 0.822, 16.859], [-3.105, 3.958, 17.674], [-3.12, 0.903, 17.681], [-7.58, 5.613, 17.768], [-7.59, 2.452, 17.774], [-5.082, 2.448, 18.679], [-0.616, 4.057, 18.724], [-0.625, 0.818, 18.724], [-5.052, 5.612, 18.738], [-2.487, 2.434, 19.696], [-6.953, 4.031, 19.744], [-2.5, 5.621, 19.707], [-6.952, 0.84, 19.728], [-8.827, 2.431, 20.687], [-4.369, 4.017, 20.677], [-8.833, 5.625, 20.691], [-4.367, 0.849, 20.672], [-6.351, 2.434, 21.668], [-1.89, 4.031, 21.65], [-6.347, 5.626, 21.668], [-1.892, 0.838, 21.65], [-3.764, 2.433, 22.636], [-8.242, 4.028, 22.648], [-3.771, 5.622, 22.638], [-8.238, 0.839, 22.649], [-1.186, 2.431, 23.618], [-5.652, 4.028, 23.626], [-1.186, 5.625, 23.623], [-5.653, 0.838, 23.621], [-7.632, 2.447, 24.612], [-3.174, 4.033, 24.6], [-7.641, 5.612, 24.614], [-3.173, 0.837, 24.6], [-5.044, 2.428, 25.553], [-0.582, 4.027, 25.568], [-5.043, 5.622, 25.567], [-0.571, 0.841, 25.564]]}, "structure_relaxed_in_r2scan": {"lattice_angstrom": [[0.0, 6.376, 0.0], [-8.936, 0.0, 0.0], [-0.436, 2.929, 42.749]], "species": ["Si", "Si", "Si", "Si", "Si", "Si", "Si", "Si", "Mo", "Mo", "Mo", "Mo", "Si", "Si", "Te", "Zn", "Te", "Te", "Cd", "Te", "Cd", "Zn", "Te", "Zn", "Te", "Te", "Cd", "Te", "Cd", "Zn", "Te", "Zn", "Te", "Te", "Cd", "Te", "Cd", "Zn", "Te", "Zn", "Te", "Te", "Cd", "Te", "Cd", "Zn", "Te", "Zn", "Te", "Te", "Cd", "Te", "Cd", "Te", "Zn", "Zn", "Te", "Cd", "Te", "Te", "Cd", "Zn", "Te", "Te", "Si", "Si", "Si", "Si", "Mo", "Mo", "Mo", "Mo", "Si", "Si", "Si", "Si", "Si", "Si", "Si", "Si", "Mo", "Mo", "Mo", "Mo", "Si", "Si", "Si", "Si", "Si", "Si", "Si", "Si", "Mo", "Mo", "Mo", "Mo", "Si", "Si", "Si", "Si", "Si", "Si", "Si", "Si", "Mo", "Mo", "Mo", "Mo"], "cartesian_positions_angstrom": [[-1.978, 5.878, -16.176], [-6.448, 4.307, -16.192], [-1.983, 2.698, -16.186], [-6.46, 1.101, -16.132], [-3.905, 1.121, -15.249], [-3.925, 4.265, -15.218], [-8.417, 5.948, -15.214], [-8.394, 2.664, -15.233], [-1.418, 1.075, -14.306], [-5.834, 2.75, -14.32], [-1.27, 4.287, -14.305], [-5.725, 5.878, -14.296], [-7.658, 4.31, -13.568], [-3.221, 5.87, -13.478], [-2.985, 2.675, -12.723], [-0.496, 5.86, -12.244], [-7.087, 1.141, -12.44], [-4.568, 5.146, -10.151], [-6.605, 3.223, -10.111], [-9.0, 4.818, -9.886], [-2.479, 3.359, -9.822], [-4.548, -0.057, -7.81], [-6.724, 1.505, -7.863], [-8.947, 0.05, -7.764], [-2.3, 1.43, -7.831], [-4.468, 4.912, -5.585], [-6.702, 3.188, -5.585], [-8.936, 4.912, -5.585], [-2.234, 3.188, -5.585], [-4.468, 0.0, -3.351], [-6.702, 1.464, -3.351], [-8.936, 0.0, -3.351], [-2.234, 1.464, -3.351], [-4.468, 4.912, -1.117], [-6.702, 3.188, -1.117], [-8.936, 4.912, -1.117], [-2.234, 3.188, -1.117], [-4.468, 0.0, 1.117], [-6.702, 1.464, 1.117], [-8.936, 0.0, 1.117], [-2.234, 1.464, 1.117], [-4.468, 4.912, 3.351], [-6.702, 3.188, 3.351], [-8.936, 4.912, 3.351], [-2.234, 3.188, 3.351], [-4.468, 0.0, 5.585], [-6.702, 1.464, 5.585], [-8.936, 0.0, 5.585], [-2.234, 1.464, 5.585], [-4.552, 4.91, 7.811], [-6.735, 3.092, 7.893], [-8.91, 4.919, 7.818], [-2.257, 3.276, 7.76], [-2.3, 1.324, 9.834], [-4.72, 0.101, 9.991], [-8.828, 0.096, 10.017], [-6.77, 1.682, 10.289], [-2.293, 3.432, 11.524], [-4.427, 5.073, 12.297], [-0.212, 5.088, 12.341], [-6.692, 4.195, 13.867], [-2.291, 5.823, 13.992], [-6.724, 1.048, 14.151], [-2.256, 2.174, 14.201], [-4.026, 2.458, 15.917], [-8.347, 4.068, 15.995], [-8.45, 0.828, 15.919], [-3.872, 5.581, 15.958], [-5.754, 4.057, 16.86], [-1.286, 5.608, 16.853], [-1.245, 2.433, 16.845], [-5.726, 0.847, 16.835], [-3.135, 3.999, 17.735], [-3.14, 0.87, 17.723], [-7.601, 5.663, 17.748], [-7.608, 2.408, 17.731], [-5.077, 2.441, 18.713], [-0.602, 4.043, 18.716], [-0.613, 0.836, 18.714], [-5.064, 5.621, 18.723], [-2.483, 2.438, 19.726], [-6.947, 4.029, 19.735], [-2.484, 5.629, 19.734], [-6.95, 0.843, 19.73], [-8.836, 2.436, 20.684], [-4.372, 4.03, 20.683], [-8.84, 5.63, 20.688], [-4.366, 0.846, 20.683], [-6.326, 2.44, 21.656], [-1.859, 4.033, 21.652], [-6.324, 5.626, 21.654], [-1.857, 0.843, 21.654], [-3.741, 2.439, 22.649], [-8.212, 4.032, 22.647], [-3.75, 5.628, 22.651], [-8.211, 0.845, 22.646], [-1.164, 2.436, 23.621], [-5.639, 4.03, 23.618], [-1.164, 5.632, 23.622], [-5.633, 0.848, 23.621], [-7.582, 2.444, 24.608], [-3.12, 4.032, 24.604], [-7.588, 5.622, 24.605], [-3.112, 0.843, 24.608], [-5.004, 2.436, 25.553], [-0.527, 4.04, 25.554], [-4.994, 5.621, 25.567], [-0.536, 0.847, 25.557]]}}], "notes_on_the_results": {"notes": ["in cell 2 the two interfaces together are rich in the semiconductor's anions, as the search could choose among a face's endings and add atoms; a real contact with fewer to draw on could have another barrier", "the search could add or remove atoms at the chemical potentials given, as if from a reservoir, and the interface energy includes what that gained; had the two crystals been their only source, with pure elements left over or the alloy's proportions shifted, the same cells would give 2.06 J/m², or less if those elements reacted in turn"]}, "run_times": ["structure search with the learned potential PET-MAD, 5 runs (108 to 174 atoms): 570 to 1,126 s each on 16 vCPUs (AMD EPYC).", "r²SCAN relaxation in our DFT code, 3 runs (108 to 174 atoms): 195 to 408 s each on 16 vCPUs (AMD EPYC, Intel Xeon).", "r²SCAN single point in our DFT code (174 atoms): 1,530 s on 16 vCPUs (Intel Xeon).", "r²SCAN single point in our DFT code, 2 runs (108 to 149 atoms): 153 to 192 s each on 16 vCPUs (AMD EPYC)."]}